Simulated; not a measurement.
{"formula": "Rb2KYF6", "space_group": "Fm-3m", "property": "effective masses", "method": {"name": "r²SCAN without spin–orbit coupling or phonons, as the bare bands' conductivity masses, averaged over each edge's carriers at 300 K", "program": "The DFT code and BoltzTraP2 26.3.1", "known_error": "We have no test on bands as narrow as its holes', whose masses depend strongly on the functional, and whose real carriers often hop as small polarons, while in our tests the electrons' masses of 12 semiconductors were 8% off HSE06's."}, "notes": ["The distance to the next band is the least at one k-point, among the states within 0.1 eV of the edge.", "The remaining notes are on the crystal's structure and ground state.", "The gap of a halide in r²SCAN is typically 25 to 35% too narrow, by our tests."], "caution": "The crystal's structure or ground state is in some doubt; see the notes after the results.", "structure": {"cell": {"a": 9.317}, "sites": [["Rb", "8c", 0.25, 0.25, 0.25], ["K", "4a", 0, 0, 0], ["Y", "4b", 0.5, 0.5, 0.5], ["F", "24e", 0.2685, 0, 0]], "relaxed_in": "r²SCAN", "starting_structure": "a calculated one from the Materials Cloud three-dimensional crystals database, as copied in the data set Massive Atomic Diversity"}, "values": {"electron_mass_mₑ": 0.54, "electron_density_of_states_mass_mₑ": 0.54, "effective_density_of_conduction_states_at_300_K_per_cm3": 9.9e+18, "conduction_bottom_at": "Γ", "distance_to_the_next_conduction_band_eV": 2.25, "hole_mass_mₑ": 7.8, "hole_density_of_states_mass_mₑ": 26, "effective_density_of_valence_states_at_300_K_per_cm3": 3.3e+21, "valence_top_at": "Γ", "distance_to_the_next_valence_band_eV": 0.0}, "ground_state": {"method": "r²SCAN", "program": "dft", "energy_above_hull_meV_per_atom": 37, "magnetic_order": "none"}, "notes_on_the_results": {"notes": ["Three bands meet at the valence top, to within 5 meV.", "The remaining notes are on the crystal's structure and ground state.", "Another structure of this formula, one from the Materials Project in space group P2_1/c, lies 31 meV per atom below the crystal."]}, "run_times": {"this_property": ["r²SCAN single point with band energies, 3 runs (10 atoms, 4×4×4 k-mesh): from 5 s (bands at 1 k-point) to 16 s (bands at 112 k-points) on 4 vCPUs (AMD EPYC), summing to 27 s.", "r²SCAN single point with band energies, 3 runs (10 atoms, 4×4×4 k-mesh): from 8 s (bands at 244 k-points) to 9 s (bands at 320 k-points) on 16 vCPUs (AMD EPYC), summing to 25 s.", "BoltzTraP2, band interpolation and Boltzmann transport (10 atoms, 10 bands, 348 irreducible k-points): 8 s on 4 vCPUs (AMD EPYC).", "Together these used 9.0 vCPU-minutes."]}}